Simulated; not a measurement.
{"formula": "Ni2AuSe3", "space_group": "P-3m1", "property": "Bader charges", "method": {"name": "r²SCAN, with Bader's analysis of the density", "program": "our DFT code", "known_error": "In our tests on over 100 crystals, our DFT code's and VASP's mean charges of an element differed by 0.01 e in the median, and by about 0.3 e at most, in perchlorates, where our DFT code's match a calculation with all the electrons."}, "notes": ["Sites are numbered by element in the order of the structure's list, and are given only where an element's atoms differ by 0.05 e or more.", "A Bader charge is not an oxidation state: in a salt it's usually smaller, and in an alloy it also counts how the atoms share the space.", "Our own script averages the atoms' charges, and gives any maximum of the density on a bond between two like atoms of a non-metal or metalloid to those atoms.", "Electrons between the atoms, as in an electride, count as an atom's unless the density has a maximum there.", "The values leave out spin–orbit coupling."], "values": {"mean_charges_e": {"Ni": 0.44, "Au": -0.04, "Se": -0.28}, "charges_of_unlike_sites_e": {"Ni1": 0.49, "Ni2": 0.43}, "mean_basin_volumes_Å3": {"Ni": 10.8, "Au": 22.1, "Se": 21.3}}, "structure": {"cell": {"a": 7.025, "c": 5.034}, "sites": [["Ni", "1a", 0, 0, 0], ["Ni", "3e", 0.5, 0, 0], ["Au", "2d", "1/3", "2/3", 0.3402], ["Se", "6i", 0.1745, 0.8255, 0.7657]], "relaxed_in": "r²SCAN", "starting_structure": "a calculated one from the Alexandria database"}, "ground_state": {"method": "r²SCAN", "program": "our DFT code", "energy_above_hull_meV_per_atom": 59, "magnetic_order": "none"}, "run_times": {"this_property": ["Our DFT code, r²SCAN single point with Bader charges (12 atoms, 480 k-points): 56 s on 4 vCPUs (AMD EPYC)."]}}